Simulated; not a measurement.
{"formula": "CaMgPb", "space_group": "Pnma", "property": "electric field gradients and quadrupole couplings", "method": {"name": "r²SCAN", "program": "dft", "known_error": "In our tests on 74 crystals, 83 quadrupole couplings of various elements lay typically 10% from the measured ones, and within 25% four times in five, though small ones can be far off."}, "notes": ["The gradients are for atoms at rest. Vzz is the tensor's principal value of largest size. A coupling is the size of eQVzz/h, for the isotope's tabulated quadrupole moment Q (Stone, IAEA, INDC(NDS)-0833, 2021).", "Spin–orbit coupling is left out, which can move the gradients at and beside Pb. In our tests it moved some heavy elements' by next to nothing, and Bi's in Bi₂Se₃ by over half.", "We haven't compared a gradient at Pb with measurement, so the known error doesn't cover it."], "caution": "Some of these results are doubtful; see the notes after them.", "structure": {"cell": {"a": 7.933, "b": 4.728, "c": 8.878}, "sites": [["Ca", "4c", 0.021, 0.25, 0.1828], ["Mg", "4c", 0.1406, 0.25, 0.561], ["Pb", "4c", 0.2629, 0.25, 0.8825]], "relaxed_in": "r²SCAN", "starting_structure": "a calculated one from the Materials Project"}, "values": {"sites": {"Ca": {"Vzz_1e21_V_per_m2": 0.82, "asymmetry": 0.25, "isotope": "43Ca", "quadrupole_coupling_size_MHz": 0.813, "highest_NQR_line_MHz": 0.173}, "Mg": {"Vzz_1e21_V_per_m2": 0.42, "asymmetry": 0.58, "Vzz_axis": "at 85° to its shortest bond (to Pb)", "isotope": "25Mg", "quadrupole_coupling_size_MHz": 2.01, "highest_NQR_line_MHz": 0.572}, "Pb": {"Vzz_1e21_V_per_m2": 18.3, "asymmetry": 0.15}}}, "ground_state": {"method": "r²SCAN", "program": "dft", "energy_above_hull_meV_per_atom": 0, "magnetic_order": "none"}, "notes_on_the_results": {"notes": ["At Ca and Pb, a coarser mesh of k-points may change the gradient by up to a quarter, or by 0.04 × 10²¹ V/m² where it is small.", "The remaining notes are on the crystal's structure and ground state.", "The ground state's bands, in r²SCAN, touch or overlap only slightly, and that functional can close a real gap.", "Spin–orbit coupling takes the ground state's density of states at the Fermi level from 0.04 to 0.13 per eV per atom."]}, "run_times": {"this_property": ["r²SCAN single point with electric field gradients, 2 runs (12 atoms): 14 s (280 k-points) and 18 s (588 k-points) on 16 vCPUs (AMD EPYC)."]}}